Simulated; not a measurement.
{"formula": "CuAs2O4", "space_group": "P4_2/mbc", "property": "the elastic constants, and the bulk, shear and Young's moduli", "method": {"name": "small strains, starting from the crystal as relaxed in revPBE", "program": "our DFT code", "run_in": "revPBE", "as_run": ["Our DFT code strained the relaxed crystal, in revPBE."], "by_quantity": ["elastic constant C₁₁, elastic constant C₁₂, elastic constant C₁₃, elastic constant C₃₃, elastic constant C₄₄, elastic constant C₆₆: revPBE; from a calculation that gave no moduli"], "in_general": "The cell is strained slightly along each independent direction, its atoms are relaxed, and the elastic constants are read from the stresses, in the ground state's own method and magnetic order. The moduli are Hill's means for a dense polycrystal at 0 K. They say how a perfect crystal gives at first, and nothing of when it yields or breaks. Our DFT code, VASP or ABINIT gives the forces and stresses, and our own scripts fit the constants to them. Outside our DFT code they also relax the atoms, and they correct VASP's stress for its cutoff."}, "notes": ["Our DFT code strained the relaxed crystal, in revPBE."], "caution": "Some of these results are doubtful; see the notes after them.", "values": {"bulk_modulus_in_GPa": null, "shear_modulus_in_GPa": null, "Young's_modulus_in_GPa": null}, "structure": {"cell": {"a": 10.823, "c": 5.701}, "sites": [["Cu", "4d", 0, 0.5, 0.25], ["As", "8h", 0.1333, 0.2542, 0], ["O", "8g", 0.2591, 0.7591, 0.25], ["O", "8h", 0.0879, 0.4162, 0]], "relaxed_in": "revPBE", "starting_structure": "a measured one from the Crystallography Open Database"}, "notes_on_the_results": {"notes": ["Elastic constants in GPa (atoms relaxed under strains of about 1%, x along a and y in the plane of a and b): C₁₁ = 1.1, C₁₂ = 0.3, C₁₃ = 0.3, C₃₃ = 89.6, C₄₄ = 0.2, C₆₆ = 1.0.", "Hill's mean would give a bulk modulus of 5.5 GPa and a shear modulus of 3.4 GPa. Those may be far off, and don't count as results, since the strain ε₄ costs too little to tell whether the crystal is mechanically stable."]}, "run_times": {"this_calculation": ["Our DFT code, revPBE relaxation in a fixed cell for the elastic constants, 5 runs (28 atoms, 80 k-points, spin-polarised): from 32 s (1 step) to 3.8 min (10 steps) on 16 vCPUs (AMD EPYC), summing to 10 min.", "Our DFT code, revPBE single point for the elastic constants (28 atoms, 80 k-points, spin-polarised): 35 s on 16 vCPUs (Intel Xeon).", "Together these used 2.9 vCPU-hours."]}}